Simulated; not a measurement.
{"formula": "BiO(NO3)", "space_group": "Pcca", "property": "point defect", "of": {"defect": "interstitial Cu"}, "method": {"name": "r²SCAN+rVV10 supercell at one k-point, searched from several starting structures in PBEsol, corrected for its size, and set against HSE06's band edges", "program": "VASP 6.6.1, with our DFT code for the band edges and the permittivity, and pydefect 0.10.1 for the correction", "known_error": "Twenty-nine levels of Ti to Cu, nearly all in tetrahedral semiconductors, were 0.2 eV from measured ones on average, but both in gaps of over 3.5 eV were 0.8 too high; formation energies were 0.5 eV off for Schottky and Frenkel pairs, nearly all in halides, and a like calculation of neutral oxygen vacancies was 0.8 eV off."}, "notes": ["Charges from +3 to −1 were calculated, in a supercell of 96 atoms whose images lie 11.3 Å apart. There, at one mean-value k-point, away from Γ, VASP relaxed twelve defect structures with PBEsol, and then, with r²SCAN+rVV10, the best at each charge that the defect held. A relaxation stops, often at its first step in the second functional, once it is predicted to gain under 4 meV more in the first or 8 meV in the second, and that gain is counted. One that runs out of steps may have up to 50 meV left. The size correction (after Kumagai and Oba) uses a static permittivity of 11 to 44 by axis.", "The remaining notes are on the crystal's structure and ground state.", "Without spin–orbit coupling, a wide gap in r²SCAN+rVV10 of an oxide of Bi is typically within about 10% of the measured edge of absorption.", "With spin–orbit coupling a gap in r²SCAN+rVV10 is usually too narrow, so it needn't be nearer the real one than the gap without."], "caution": "Some of these results are doubtful; see the notes after them.", "values": {"stable_charges": null, "transition_levels": null, "formation_energy_with_fermi_level_at_valence_band_top_eV": null, "formation_energy_with_fermi_level_in_mid_gap_eV": null}, "structure": {"cell": {"a": 5.63, "b": 9.223, "c": 5.646}, "sites": [["Bi", "4c", 0, 0.1321, 0.25], ["N", "4c", 0, 0.6366, 0.25], ["O", "4c", 0, 0.5067, 0.25], ["O", "4d", 0.25, 0, 0.0141], ["O", "8f", 0.1351, 0.2896, 0.8878]], "relaxed_in": "r²SCAN+rVV10", "starting_structure": "a guess, made by putting other elements into another crystal's structure, and relaxing or resizing it with learned potentials"}, "ground_state": {"method": "r²SCAN+rVV10", "program": "our DFT code", "energy_above_hull_meV_per_atom": 0, "magnetic_order": "none"}, "notes_on_the_results": {"notes": ["The band edges are HSE06's, by our DFT code, 4.1 eV apart. Aligned by the mean electrostatic potential, HSE06's valence-band top lies 0.66 eV below r²SCAN+rVV10's, and its conduction-band bottom 0.40 eV above r²SCAN+rVV10's, whose gap is 3.03 eV with the supercell's settings. These values leave out spin–orbit coupling, which narrows the ground state's gap by 0.60 eV. Unless it is said below, a deep level stays put while those edges move, so its depth changes by that edge's shift.", "The defect's levels aren't settled, since at a charge of +3, +2 and 0 a run didn't finish or didn't settle.", "The study goes on without counting those runs of the defect, so none of the numbers below is settled. That leaves no calculated state at a charge of +2, though one there may be stable. It may lie far lower, so any formation energy below may be far too high, and any charge beyond those that were calculated is a guess. As the Fermi level rises through the gap, the defect's charge goes from +3 to +1, then 0. (+3/+1) isn't settled: at a charge of +2, a state that holds its electron may be missing. Whatever that state's energy, the charges +3 and +1 cross 0.95 eV above the valence-band top and 3.15 eV below the conduction-band bottom. The charge of +1 may not be stable at all, since the state at a charge of +2 may lie lower. (+1/0) lies 3.03 eV above the valence-band top and 1.07 eV below the conduction-band bottom.", "At a charge of +1, it has 6 O at 1.96 to 2.35 Å. At a charge of 0, with one unpaired electron and 63% of the atoms' spin on two N and one Cu, it has 4 O at 1.91 to 2.03 Å. At a charge of +3, it has 4 O at 1.90 Å.", "Formation energy, not settled: 2.27 eV with the Fermi level in mid-gap (−1.67 eV at the valence-band top and 3.26 eV at the conduction-band bottom), with a chemical potential, counted from the element at 0 K, of −1.56 eV for Cu, in equilibrium with N₂ gas at 1000 K and 1 bar, solid Bi₅O₇(NO₃) from the Materials Project and solid BiCu₂O₄ from our own calculations. By these energies the crystal can't form from N₂ and O₂ at 1000 K and 1 bar (−1.03 eV for N and −1.10 eV for O), so the growth that needs the least of those gases is taken, whether or not it is the best. Where the energy is below zero, the defect would form until it had moved the Fermi level.", "At a charge of 0 the defect can capture a hole from the valence-band top, which frees 3.03 eV. Its luminescence isn't settled, since its levels aren't, so these numbers are only for information. The atoms then move, by 3.2 amu^½ Å in mass-weighted distance, and give 1.02 eV to phonons, so the emission peaks at 2.01 eV. Of that relaxation, 0.34 eV is the correction for the cell's size, mostly for the ions' polarisation beyond it. The motion and its forces are only those within the cell. By the forces that set off that motion, the phonons' mean energy is 78 meV, and so the Huang–Rhys factor is 13. That makes the band 0.66 eV wide at half its height in the cold, and 0.70 eV at 300 K. The two states' parabolas cross 0.99 eV up, which is the classical barrier to capture without light. Any error in HSE06's gap passes into these energies.", "At a charge of +3, +2 and 0 at least one starting structure didn't settle, or rearranged the whole cell, and is left out. Where Cu has a partly filled d or f shell, its levels are less sure, since r²SCAN misplaces such a shell. Not every starting structure settled in the search for a distortion that traps an electron at a charge of +3, so a lower state at a charge of +2 may have been missed.", "These further numbers aren't settled. With a calculated band mass of 1.9 free-electron masses, a hydrogen-like model would bind the electron at a charge of +2 by roughly 0.35 eV, though it doesn't hold for so tight an orbit.", "No charge more positive than +3 was calculated, though it may reach one, so a level may be missing, and the formation energy too high. Each charge's spin was chosen at a k-point that splits degenerate levels, and in PBEsol unless another came close there, so a higher one may be the true one. Only its likeliest places were calculated, so a lower one may have been missed. Only the nearest neighbours are listed, so longer bonds may be left out."]}, "run_times": {"this_property": ["Our DFT code, r²SCAN single point (24 atoms, 36 k-points): 14 s on 4 vCPUs (AMD EPYC).", "Our DFT code, r²SCAN single point (24 atoms, 150 k-points): 9 s on 16 vCPUs (AMD EPYC).", "Our DFT code, r²SCAN single point with band energies, 3 runs (24 atoms, 36 k-points): from 8 s (bands at 50 k-points) to 10 s (bands at 44 k-points) on 16 vCPUs (AMD EPYC), summing to 28 s.", "Our DFT code, HSE06 single point with band energies, 2 runs (24 atoms, 18 k-points): 50 s (bands at 1 k-point) and 61 s (bands at 3 k-points) on 16 vCPUs (Intel Xeon).", "Our DFT code, r²SCAN single point with band energies (24 atoms, 64 k-points, bands at 4 k-points): 25 s on 4 vCPUs (Intel Xeon).", "Our DFT code, r²SCAN DFPT Γ-point phonons, permittivity and Born charges with their ground state (24 atoms, 36 k-points, further k-points of its own for the field's response): 1.8 min on 16 vCPUs (Intel Xeon).", "Our DFT code, r²SCAN DFPT Γ-point phonons with their ground state (24 atoms, 120 k-points): 2.4 min on 16 vCPUs (Intel Xeon).", "pydefect, finite-size charge corrections, 16 runs: 1 to 4 s each on 4 vCPUs, summing to 37 s.", "Its runs, timed or not, include those on the perfect crystal, and any on an element, but not those behind its hull of competing phases."]}}